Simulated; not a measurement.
{"formula": "CsPrCdSe3", "space_group": "Cmcm", "property": "orbital make-up of the electronic states", "method": {"name": "r²SCAN+rVV10, with Löwdin's projections of the states", "program": "our DFT code", "known_error": "In our tests on 61 crystals, our DFT code and VASP agreed within 0.05 eV on a centre and 1 point on a share nine times in ten, but another choice of orbitals often changes a share by 10 to 60% of itself, and typically moves a centre by 0.1 eV, or by 0.3 for an early metal's d and 0.7 for a metal's p."}, "notes": ["Our DFT code projects the states on free atoms' orbitals, made orthogonal by Löwdin's method, and our own script averages over energy, so counts and shares are approximate.", "A shell's centre is the mean energy of the middle 80% of its filled states, over all its element's atoms, and its marks are the means around their 10% and 90% points. Its count includes its share of the bonds, so a formally empty shell has one too.", "In our tests against measurement (in arXiv:1505.05245 and arXiv:2007.11150), r²SCAN put the d states of Zn and Cd 1.6 to 3.2 eV too high.", "Energies are from the valence-band top, and states are counted down to −17 eV. A shell may have gaps between its marks, so its centre is a mean and needn't be a level. Weight in a distant band can pull a mark far out, and the centre too.", "The shares of the highest filled and the lowest empty state are means over any states that are degenerate with them. Those within 0.3 eV can differ, since a flatter band nearby can outweigh that state.", "The rest of the states lies in shells that aren't named, such as most elements' outer s, or in no orbital, as between the atoms. At the lowest empty state it is so large that the named shells are a poor description. Most metals' empty p shells aren't projected on, so their neighbours' counts and shares take in part of that weight.", "The empty d shell of Cs isn't projected on, so the other atoms' shares take in part of that weight.", "The d shell of Pr is wide enough to take in part of the neighbours' states, so its weight in the filled states can be too high.", "These states are calculated without spin–orbit coupling, which would split Cs 5p and Se 4p.", "The remaining notes are on the crystal's structure and ground state.", "Pr is calculated as trivalent, with its 4f electrons held in the core, so their moment and levels are left out. Its PAW file is pslibrary's, regenerated with an added f projector that was set by agreement with VASP.", "The gap in r²SCAN+rVV10 is usually too narrow, but the 4f levels that are left out, above all Pr's and Tb's, can really lie inside a wide gap, and make the real one narrower still."], "structure": {"cell": {"a": 4.375, "b": 15.753, "c": 11.423}, "sites": [["Cs", "4c", 0, 0.2575, 0.25], ["Pr", "4a", 0, 0, 0], ["Cd", "4c", 0, 0.5412, 0.25], ["Se", "4c", 0, 0.9394, 0.25], ["Se", "8f", 0, 0.3751, 0.553]], "relaxed_in": "r²SCAN+rVV10", "starting_structure": "a measured one from the Crystallography Open Database"}, "values": {"filled_shells": {"Cs 5p": {"electrons_per_atom": 6.0, "centre_eV": -7.76, "lower_mark_eV": -8.1, "upper_mark_eV": -7.6}, "Pr 5d": {"electrons_per_atom": 1.9, "centre_eV": null, "lower_mark_eV": null, "upper_mark_eV": -1.0}, "Cd 4d": {"electrons_per_atom": 10.0, "centre_eV": -7.99, "lower_mark_eV": -8.2, "upper_mark_eV": -7.7}, "Se 4p": {"electrons_per_atom": 4.9, "centre_eV": -1.45, "lower_mark_eV": -3.1, "upper_mark_eV": -0.4}}, "shares_within_0.3_eV_of_the_valence_band_top_percent": {"Se 4p": 95, "Pr 5d": 1, "Cd 4d": 1, "the rest": 3}, "shares_within_0.3_eV_of_the_conduction_band_bottom_percent": {"Pr 5d": 63, "Se 4p": 11, "the rest": 25}, "shares_of_the_highest_filled_state_percent": {"Se 4p": 97, "Cd 4d": 1, "the rest": 2}, "shares_of_the_lowest_empty_state_percent": {"Pr 5d": 16, "Se 4p": 14, "the rest": 70}}, "ground_state": {"method": "r²SCAN+rVV10", "program": "our DFT code", "energy_above_hull_meV_per_atom": 0, "magnetic_order_without_4f_moments": "none"}, "notes_on_the_results": {"notes": ["Part of Pr 5d lies far down, among the s bands, which pull its lower mark down to −10.0 eV, and can pull its centre too, which comes out at −2.54 eV, so neither is given as a value.", "The highest energy at which Cs 5p holds most of the states is −7.54 eV, and the next band begins 3.10 eV above that."]}, "run_times": {"this_property": ["Our DFT code, r²SCAN+rVV10 single point with density of states (12 atoms, 108 k-points, 845-point k-mesh for the density of states): 49 s on 16 vCPUs (AMD EPYC)."]}}